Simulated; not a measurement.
{"formula": "Ca3SiO", "space_group": "Imma", "property": "dielectric response", "method": {"name": "r²SCAN perturbation theory, at 0 K", "program": "dft", "known_error": "In our tests against measurements, in r²SCAN, electronic permittivities of main-group and closed-shell compounds were typically 4% too high (65 crystals), and static ones from 20 to 40 were 16% off (20, mostly measured at room temperature)."}, "notes": ["In our tests on crystals that have gaps under 1.5 eV and no Pb or Bi, the electronic permittivity was up to 40% off.", "The indices and the reflectance, at normal incidence, hold well below the gap and above the vibrations, and the polarisability is by Clausius and Mossotti's relation. A single permittivity is a mean over directions, and the single index and the reflectance follow from the mean electronic permittivity. The principal indices are listed lowest first, and the birefringence is their spread.", "Tensors have x along a and y in the plane of a and b, and a Born tensor is that of the atom at its site's listed position, with a row for each direction of the field. An element's sites are numbered in the structure's order.", "The listed frequencies are harmonic, at Γ and transverse, with each degenerate set given once. Stability away from Γ wasn't calculated.", "The remaining notes are on the crystal's structure and ground state.", "A measured crystal that otherwise matches it is reported with a distortion to a lower symmetry, which the calculated one lacks."], "caution": "Some of these results are doubtful; see the notes after them.", "structure": {"cell": {"a": 6.637, "b": 9.388, "c": 6.66}, "sites": [["Ca", "4e", 0, 0.25, 0.0368], ["Ca", "8g", 0.25, 0.5185, 0.25], ["Si", "4e", 0, 0.25, 0.5011], ["O", "4a", 0, 0, 0]], "relaxed_in": "r²SCAN", "starting_structure": "a calculated one from the Materials Project"}, "values": {"static_permittivity": 32.4, "electronic_permittivity": 14.3, "ionic_permittivity": 18.1, "refractive_index": 3.79, "principal_refractive_indices": [3.777, 3.789, 3.797], "birefringence": 0.02, "reflectance_below_the_gap": 0.339, "electronic_polarisability_Å3_per_formula_unit": 20.2, "static_permittivity_tensor": [[34.3, 0, 0], [0, 32.3, 0], [0, 0, 30.7]], "electronic_permittivity_tensor": [[14.4, 0, 0], [0, 14.3, 0], [0, 0, 14.4]], "born_charges_e": [{"site": "Ca1", "mean": 2.35, "tensor": [[2.65, 0, 0], [0, 1.78, 0], [0, 0, 2.62]]}, {"site": "Ca2", "mean": 2.37, "tensor": [[2.23, 0, -0.46], [0, 2.61, 0], [-0.45, 0, 2.25]]}, {"site": "Si", "mean": -3.92, "tensor": [[-3.95, 0, 0], [0, -3.85, 0], [0, 0, -3.95]]}, {"site": "O", "mean": -3.16, "tensor": [[-3.17, 0, 0], [0, -3.15, 0.01], [0, 0.02, -3.17]]}], "infrared_active_frequencies_cm-1": [133, 147, 165, 169, 186, 265, 267, 270, 342, 345, 345, 390, 393], "permittivity_that_each_adds": [0.23, 0.36, 5.52, 5.1, 4.16, 0.08, 0.1, 0.14, 0.79, 0.81, 0.78, 0.02, 0.02], "other_optical_frequencies_cm-1": [13, 21, 58, 139, 196, 198, 201, 201, 211, 220, 222, 225, 369, 392], "highest_polar_longitudinal_frequency_cm-1": 396}, "ground_state": {"method": "r²SCAN", "program": "dft", "energy_above_hull_meV_per_atom": 0, "magnetic_order": "none"}, "notes_on_the_results": {"notes": ["Of the 18.1 that the ions add to the mean permittivity, 5.52 comes from the vibration at 165 cm⁻¹ (kinetic energy 76% Si and 24% Ca), 5.10 from that at 169 cm⁻¹ (79% Si and 21% Ca) and 4.16 from that at 186 cm⁻¹ (76% Si and 24% Ca). The lowest vibration that adds 0.1 or more is at 133 cm⁻¹ (98% Ca), and adds 0.23. The polar vibrations' mean frequency, weighted by what each adds and taken over inverse squares, is 180 cm⁻¹.", "The lowest optical vibration's kinetic energy is 100% Ca, and the highest one's 100% O.", "The lowest frequency is too near zero to tell whether the crystal would distort, since for such a vibration a real one under 20 cm⁻¹ can't be told from an imaginary one.", "The structure's symmetry forbids piezoelectricity.", "The remaining notes are on the crystal's structure and ground state.", "In r²SCAN, a gap as narrow as this crystal's is often half the real one, or less."]}, "run_times": {"this_property": ["r²SCAN DFPT Γ-point phonons, permittivity and Born charges with their ground state (10 atoms, 192 k-points, 1,960-point k-mesh for the field's response in a reduced basis): 9.1 min on 16 vCPUs (AMD EPYC)."]}}